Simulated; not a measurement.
{"series": "XPS shifts: perfect cells of amorphous In–Ga–Zn oxide (In:Ga:Zn = 2:2:1)", "what_changes": "the cell, or the atom", "about": "These values are gathered from the members' own records, and the series may have further members that aren't given here. A pair of members is compared in the methods that have both. The methods disagree on it if two put it in opposite orders, each by more than any stated margin, and it's otherwise too close to tell if one is within that margin. Signs are counted likewise. A percentage is null where the mean size is within the margin. Agreement between methods doesn't show that they're right.", "quantities": [{"quantity": "the binding energy of O 1s less In 3d's, less the same in crystalline In₂O₃, in eV", "methods_and_checks": ["Plane-wave PAW DFT in VASP 6.6.1, with the potentials In_d, Ga_d_GW, Zn, O and H, at 450 eV, in a periodic amorphous cell of about 72 metal atoms, made self-consistent at the one k-point (¼, ¼, ¼). Each run begins with a rough one in PBEsol, which in a charged cell gives a BRMIX warning, as it starts from neutral atoms. Every run is a single point at a structure that r²SCAN relaxed in our DFT code, in a cell that a learned potential had quenched. r²SCAN and LAK are meta-GGAs, and HSE06 is a screened hybrid. A shift is a core electron's binding energy, as XPS sees it, less its element's mean in the perfect cell. An initial-state shift has no hole, and is that of the depth of r²SCAN's 1s level, for the metals too. A shift with the hole comes from the cost in total energy of taking an electron from one atom's O 1s, In 3d, Ga 2p or Zn 2p shell and out of the cell, while the valence electrons relax, without spin, and the atoms and the other core electrons are held. That cost less the 1s level's depth is set against its mean over eight O, or two atoms of that metal, drawn at random from the perfect cell, and the difference is added to the initial-state shift. So a cell's drawn atoms of one element have the same mean shift in every method, and the methods' agreement on the metals is partly by construction. The crystals were relaxed in r²SCAN in VASP, and then run likewise. In, Ga and Zn count as bonded to O within 2.65, 2.35 and 2.5 Å, and to H within 2.45, 2.2 and 2.25, and H to O within 1.3. An initial-state shift can have the wrong sign beside a defect: in our first 450 or so defects, r²SCAN's hole added 0.4 to 1.0 eV at a hydroxyl, and took 0.3 to 1.0 eV from a metal with trapped electrons, 0.2 ± 0.1 from a hydride's metal and 0.1 ± 0.2 from an O beside a vacancy. Beside a charged defect that was alone, with no free carriers, the shifts would be roughly 0.2 eV higher for each positive charge and lower for each negative one, which can be 100% of them, and that isn't added. The few drawn atoms leave the zero of the shifts with a hole unsure by about 0.04 eV, or 8% of a shift of 0.5 eV. In five defects' cells, a cutoff of 600 eV or four k-points moved r²SCAN's shifts by at most 0.01 eV, or 2% of their mean size. Between gases, such shifts were within about 5% of those of PySCF with all electrons, though each metal had only two or three gases. No larger cell was tried, and no second code has repeated a film. Against hydroxyls' measured O 1s shifts in eight crystalline hydroxides and oxyhydroxides, r²SCAN's were 14% (0.16 eV) off on average, mostly too small, which passes our bar of 25%. LAK's and HSE06's were 12% off. In amorphous InGaZnO₄, ZnGa₂O₄ and ZnAl₂O₄, seven separations of O 1s from a metal's line, less the same in that metal's own oxide, were 92% (0.23 eV) off in r²SCAN, which misses that bar, though the sources themselves scatter by 0.1 to 0.3 eV. The shifts of metal–metal bonds in GaSe and InSe had the right sign and were 33% too small, but are too few for a test. No shift at a vacancy or a hydride was checked."], "members": [{"member": "cell 1", "r²SCAN": 0.09, "LAK": 0.08, "HSE06": 0.05}, {"member": "cell 2", "r²SCAN": 0.11, "LAK": 0.11, "HSE06": 0.09}, {"member": "cell 3", "r²SCAN": 0.02, "LAK": -0.01, "HSE06": 0.01}, {"member": "cell 4", "r²SCAN": 0.12, "LAK": 0.11, "HSE06": 0.09}, {"member": "cell 5", "r²SCAN": -0.02, "LAK": -0.01, "HSE06": -0.02}, {"member": "cell 6", "r²SCAN": 0.12, "LAK": 0.14, "HSE06": 0.09}, {"member": "cell 7", "r²SCAN": 0.05, "LAK": 0.06, "HSE06": 0.03}, {"member": "cell 8", "r²SCAN": 0.13, "LAK": 0.12, "HSE06": 0.1}], "agreement": {"margin": 0.05, "all methods": {"on_each_member's_sign": {"agree": 4, "disagree": 0, "too_close_to_tell": 4}, "on_each_pair's_order": {"agree": 11, "disagree": 0, "too_close_to_tell": 17}}, "LAK against r²SCAN": {"on_each_member's_sign": {"agree": 5, "disagree": 0, "too_close_to_tell": 3}, "on_each_pair's_order": {"agree": 13, "disagree": 0, "too_close_to_tell": 15}, "mean_difference": -0.0025, "mean_absolute_difference_as_percent_of_the_mean_size": 15.2, "mean_absolute_difference_in_changes_between_members_as_percent_of_their_mean_size": 29.2}, "HSE06 against r²SCAN": {"on_each_member's_sign": {"agree": 4, "disagree": 0, "too_close_to_tell": 4}, "on_each_pair's_order": {"agree": 13, "disagree": 0, "too_close_to_tell": 15}, "mean_difference": -0.0225, "mean_absolute_difference_as_percent_of_the_mean_size": 27.3, "mean_absolute_difference_in_changes_between_members_as_percent_of_their_mean_size": 23.6}}}, {"quantity": "the binding energy of O 1s less Ga 2p's, less the same in crystalline β-Ga₂O₃, in eV", "methods_and_checks": ["Plane-wave PAW DFT in VASP 6.6.1, with the potentials In_d, Ga_d_GW, Zn, O and H, at 450 eV, in a periodic amorphous cell of about 72 metal atoms, made self-consistent at the one k-point (¼, ¼, ¼). Each run begins with a rough one in PBEsol, which in a charged cell gives a BRMIX warning, as it starts from neutral atoms. Every run is a single point at a structure that r²SCAN relaxed in our DFT code, in a cell that a learned potential had quenched. r²SCAN and LAK are meta-GGAs, and HSE06 is a screened hybrid. A shift is a core electron's binding energy, as XPS sees it, less its element's mean in the perfect cell. An initial-state shift has no hole, and is that of the depth of r²SCAN's 1s level, for the metals too. A shift with the hole comes from the cost in total energy of taking an electron from one atom's O 1s, In 3d, Ga 2p or Zn 2p shell and out of the cell, while the valence electrons relax, without spin, and the atoms and the other core electrons are held. That cost less the 1s level's depth is set against its mean over eight O, or two atoms of that metal, drawn at random from the perfect cell, and the difference is added to the initial-state shift. So a cell's drawn atoms of one element have the same mean shift in every method, and the methods' agreement on the metals is partly by construction. The crystals were relaxed in r²SCAN in VASP, and then run likewise. In, Ga and Zn count as bonded to O within 2.65, 2.35 and 2.5 Å, and to H within 2.45, 2.2 and 2.25, and H to O within 1.3. An initial-state shift can have the wrong sign beside a defect: in our first 450 or so defects, r²SCAN's hole added 0.4 to 1.0 eV at a hydroxyl, and took 0.3 to 1.0 eV from a metal with trapped electrons, 0.2 ± 0.1 from a hydride's metal and 0.1 ± 0.2 from an O beside a vacancy. Beside a charged defect that was alone, with no free carriers, the shifts would be roughly 0.2 eV higher for each positive charge and lower for each negative one, which can be 100% of them, and that isn't added. The few drawn atoms leave the zero of the shifts with a hole unsure by about 0.04 eV, or 8% of a shift of 0.5 eV. In five defects' cells, a cutoff of 600 eV or four k-points moved r²SCAN's shifts by at most 0.01 eV, or 2% of their mean size. Between gases, such shifts were within about 5% of those of PySCF with all electrons, though each metal had only two or three gases. No larger cell was tried, and no second code has repeated a film. Against hydroxyls' measured O 1s shifts in eight crystalline hydroxides and oxyhydroxides, r²SCAN's were 14% (0.16 eV) off on average, mostly too small, which passes our bar of 25%. LAK's and HSE06's were 12% off. In amorphous InGaZnO₄, ZnGa₂O₄ and ZnAl₂O₄, seven separations of O 1s from a metal's line, less the same in that metal's own oxide, were 92% (0.23 eV) off in r²SCAN, which misses that bar, though the sources themselves scatter by 0.1 to 0.3 eV. The shifts of metal–metal bonds in GaSe and InSe had the right sign and were 33% too small, but are too few for a test. No shift at a vacancy or a hydride was checked."], "members": [{"member": "cell 1", "r²SCAN": -0.31, "LAK": -0.27, "HSE06": -0.31}, {"member": "cell 2", "r²SCAN": -0.29, "LAK": -0.27, "HSE06": -0.29}, {"member": "cell 3", "r²SCAN": -0.42, "LAK": -0.4, "HSE06": -0.42}, {"member": "cell 4", "r²SCAN": -0.23, "LAK": -0.21, "HSE06": -0.24}, {"member": "cell 5", "r²SCAN": -0.3, "LAK": -0.28, "HSE06": -0.29}, {"member": "cell 6", "r²SCAN": -0.29, "LAK": -0.26, "HSE06": -0.28}, {"member": "cell 7", "r²SCAN": -0.33, "LAK": -0.29, "HSE06": -0.31}, {"member": "cell 8", "r²SCAN": -0.31, "LAK": -0.3, "HSE06": -0.31}], "agreement": {"margin": 0.05, "all methods": {"on_each_member's_sign": {"agree": 8, "disagree": 0}, "on_each_pair's_order": {"agree": 10, "disagree": 0, "too_close_to_tell": 18}}, "LAK against r²SCAN": {"on_each_member's_sign": {"agree": 8, "disagree": 0}, "on_each_pair's_order": {"agree": 12, "disagree": 0, "too_close_to_tell": 16}, "mean_difference": 0.025, "mean_absolute_difference_as_percent_of_the_mean_size": 8.1, "mean_absolute_difference_in_changes_between_members_as_percent_of_their_mean_size": 21.3}, "HSE06 against r²SCAN": {"on_each_member's_sign": {"agree": 8, "disagree": 0}, "on_each_pair's_order": {"agree": 10, "disagree": 0, "too_close_to_tell": 18}, "mean_difference": 0.00375, "mean_absolute_difference_as_percent_of_the_mean_size": 2.0, "mean_absolute_difference_in_changes_between_members_as_percent_of_their_mean_size": 18.1}}}, {"quantity": "the binding energy of O 1s less Zn 2p's, less the same in crystalline ZnO, in eV", "methods_and_checks": ["Plane-wave PAW DFT in VASP 6.6.1, with the potentials In_d, Ga_d_GW, Zn, O and H, at 450 eV, in a periodic amorphous cell of about 72 metal atoms, made self-consistent at the one k-point (¼, ¼, ¼). Each run begins with a rough one in PBEsol, which in a charged cell gives a BRMIX warning, as it starts from neutral atoms. Every run is a single point at a structure that r²SCAN relaxed in our DFT code, in a cell that a learned potential had quenched. r²SCAN and LAK are meta-GGAs, and HSE06 is a screened hybrid. A shift is a core electron's binding energy, as XPS sees it, less its element's mean in the perfect cell. An initial-state shift has no hole, and is that of the depth of r²SCAN's 1s level, for the metals too. A shift with the hole comes from the cost in total energy of taking an electron from one atom's O 1s, In 3d, Ga 2p or Zn 2p shell and out of the cell, while the valence electrons relax, without spin, and the atoms and the other core electrons are held. That cost less the 1s level's depth is set against its mean over eight O, or two atoms of that metal, drawn at random from the perfect cell, and the difference is added to the initial-state shift. So a cell's drawn atoms of one element have the same mean shift in every method, and the methods' agreement on the metals is partly by construction. The crystals were relaxed in r²SCAN in VASP, and then run likewise. In, Ga and Zn count as bonded to O within 2.65, 2.35 and 2.5 Å, and to H within 2.45, 2.2 and 2.25, and H to O within 1.3. An initial-state shift can have the wrong sign beside a defect: in our first 450 or so defects, r²SCAN's hole added 0.4 to 1.0 eV at a hydroxyl, and took 0.3 to 1.0 eV from a metal with trapped electrons, 0.2 ± 0.1 from a hydride's metal and 0.1 ± 0.2 from an O beside a vacancy. Beside a charged defect that was alone, with no free carriers, the shifts would be roughly 0.2 eV higher for each positive charge and lower for each negative one, which can be 100% of them, and that isn't added. The few drawn atoms leave the zero of the shifts with a hole unsure by about 0.04 eV, or 8% of a shift of 0.5 eV. In five defects' cells, a cutoff of 600 eV or four k-points moved r²SCAN's shifts by at most 0.01 eV, or 2% of their mean size. Between gases, such shifts were within about 5% of those of PySCF with all electrons, though each metal had only two or three gases. No larger cell was tried, and no second code has repeated a film. Against hydroxyls' measured O 1s shifts in eight crystalline hydroxides and oxyhydroxides, r²SCAN's were 14% (0.16 eV) off on average, mostly too small, which passes our bar of 25%. LAK's and HSE06's were 12% off. In amorphous InGaZnO₄, ZnGa₂O₄ and ZnAl₂O₄, seven separations of O 1s from a metal's line, less the same in that metal's own oxide, were 92% (0.23 eV) off in r²SCAN, which misses that bar, though the sources themselves scatter by 0.1 to 0.3 eV. The shifts of metal–metal bonds in GaSe and InSe had the right sign and were 33% too small, but are too few for a test. No shift at a vacancy or a hydride was checked."], "members": [{"member": "cell 1", "r²SCAN": -0.2, "LAK": -0.15, "HSE06": -0.16}, {"member": "cell 2", "r²SCAN": -0.22, "LAK": -0.17, "HSE06": -0.17}, {"member": "cell 3", "r²SCAN": -0.43, "LAK": -0.42, "HSE06": -0.38}, {"member": "cell 4", "r²SCAN": -0.36, "LAK": -0.35, "HSE06": -0.32}, {"member": "cell 5", "r²SCAN": -0.47, "LAK": -0.5, "HSE06": -0.42}, {"member": "cell 6", "r²SCAN": -0.34, "LAK": -0.35, "HSE06": -0.28}, {"member": "cell 7", "r²SCAN": -0.3, "LAK": -0.27, "HSE06": -0.24}, {"member": "cell 8", "r²SCAN": -0.22, "LAK": -0.2, "HSE06": -0.2}], "agreement": {"margin": 0.05, "all methods": {"on_each_member's_sign": {"agree": 8, "disagree": 0}, "on_each_pair's_order": {"agree": 21, "disagree": 0, "too_close_to_tell": 7}}, "LAK against r²SCAN": {"on_each_member's_sign": {"agree": 8, "disagree": 0}, "on_each_pair's_order": {"agree": 22, "disagree": 0, "too_close_to_tell": 6}, "mean_difference": 0.0163, "mean_absolute_difference_as_percent_of_the_mean_size": 8.3, "mean_absolute_difference_in_changes_between_members_as_percent_of_their_mean_size": 27.4}, "HSE06 against r²SCAN": {"on_each_member's_sign": {"agree": 8, "disagree": 0}, "on_each_pair's_order": {"agree": 21, "disagree": 0, "too_close_to_tell": 7}, "mean_difference": 0.0462, "mean_absolute_difference_as_percent_of_the_mean_size": 14.6, "mean_absolute_difference_in_changes_between_members_as_percent_of_their_mean_size": 12.1}}}, {"quantity": "the Ga 2p shift of an atom drawn at random, with the hole, in eV", "methods_and_checks": ["Plane-wave PAW DFT in VASP 6.6.1, with the potentials In_d, Ga_d_GW, Zn, O and H, at 450 eV, in a periodic amorphous cell of about 72 metal atoms, made self-consistent at the one k-point (¼, ¼, ¼). Each run begins with a rough one in PBEsol, which in a charged cell gives a BRMIX warning, as it starts from neutral atoms. Every run is a single point at a structure that r²SCAN relaxed in our DFT code, in a cell that a learned potential had quenched. r²SCAN and LAK are meta-GGAs, and HSE06 is a screened hybrid. A shift is a core electron's binding energy, as XPS sees it, less its element's mean in the perfect cell. An initial-state shift has no hole, and is that of the depth of r²SCAN's 1s level, for the metals too. A shift with the hole comes from the cost in total energy of taking an electron from one atom's O 1s, In 3d, Ga 2p or Zn 2p shell and out of the cell, while the valence electrons relax, without spin, and the atoms and the other core electrons are held. That cost less the 1s level's depth is set against its mean over eight O, or two atoms of that metal, drawn at random from the perfect cell, and the difference is added to the initial-state shift. So a cell's drawn atoms of one element have the same mean shift in every method, and the methods' agreement on the metals is partly by construction. The crystals were relaxed in r²SCAN in VASP, and then run likewise. In, Ga and Zn count as bonded to O within 2.65, 2.35 and 2.5 Å, and to H within 2.45, 2.2 and 2.25, and H to O within 1.3. An initial-state shift can have the wrong sign beside a defect: in our first 450 or so defects, r²SCAN's hole added 0.4 to 1.0 eV at a hydroxyl, and took 0.3 to 1.0 eV from a metal with trapped electrons, 0.2 ± 0.1 from a hydride's metal and 0.1 ± 0.2 from an O beside a vacancy. Beside a charged defect that was alone, with no free carriers, the shifts would be roughly 0.2 eV higher for each positive charge and lower for each negative one, which can be 100% of them, and that isn't added. The few drawn atoms leave the zero of the shifts with a hole unsure by about 0.04 eV, or 8% of a shift of 0.5 eV. In five defects' cells, a cutoff of 600 eV or four k-points moved r²SCAN's shifts by at most 0.01 eV, or 2% of their mean size. Between gases, such shifts were within about 5% of those of PySCF with all electrons, though each metal had only two or three gases. No larger cell was tried, and no second code has repeated a film. Against hydroxyls' measured O 1s shifts in eight crystalline hydroxides and oxyhydroxides, r²SCAN's were 14% (0.16 eV) off on average, mostly too small, which passes our bar of 25%. LAK's and HSE06's were 12% off. In amorphous InGaZnO₄, ZnGa₂O₄ and ZnAl₂O₄, seven separations of O 1s from a metal's line, less the same in that metal's own oxide, were 92% (0.23 eV) off in r²SCAN, which misses that bar, though the sources themselves scatter by 0.1 to 0.3 eV. The shifts of metal–metal bonds in GaSe and InSe had the right sign and were 33% too small, but are too few for a test. No shift at a vacancy or a hydride was checked."], "members": [{"member": "cell 1, Ga 35 (4 O)", "r²SCAN": -0.01, "LAK": -0.02, "HSE06": -0.01}, {"member": "cell 1, Ga 45 (5 O)", "r²SCAN": -0.08, "LAK": -0.07, "HSE06": -0.09}, {"member": "cell 2, Ga 41 (5 O)", "r²SCAN": 0.05, "LAK": 0.08, "HSE06": 0.05}, {"member": "cell 2, Ga 55 (4 O)", "r²SCAN": -0.11, "LAK": -0.14, "HSE06": -0.11}, {"member": "cell 3, Ga 37 (4 O)", "r²SCAN": -0.16, "LAK": -0.18, "HSE06": -0.16}, {"member": "cell 3, Ga 39 (5 O)", "r²SCAN": -0.13, "LAK": -0.11, "HSE06": -0.13}, {"member": "cell 4, Ga 32 (4 O)", "r²SCAN": -0.08, "LAK": -0.09, "HSE06": -0.07}, {"member": "cell 4, Ga 54 (5 O)", "r²SCAN": -0.19, "LAK": -0.18, "HSE06": -0.2}, {"member": "cell 5, Ga 30 (4 O)", "r²SCAN": -0.14, "LAK": -0.16, "HSE06": -0.13}, {"member": "cell 5, Ga 40 (5 O)", "r²SCAN": -0.38, "LAK": -0.36, "HSE06": -0.39}, {"member": "cell 6, Ga 44 (4 O)", "r²SCAN": 0.27, "LAK": 0.26, "HSE06": 0.27}, {"member": "cell 6, Ga 46 (5 O)", "r²SCAN": -0.11, "LAK": -0.1, "HSE06": -0.11}, {"member": "cell 7, Ga 49 (4 O)", "r²SCAN": -0.48, "LAK": -0.51, "HSE06": -0.49}, {"member": "cell 7, Ga 54 (5 O)", "r²SCAN": -0.21, "LAK": -0.18, "HSE06": -0.2}, {"member": "cell 8, Ga 39 (4 O)", "r²SCAN": 0.07, "LAK": 0.09, "HSE06": 0.06}, {"member": "cell 8, Ga 55 (4 O)", "r²SCAN": 0.05, "LAK": 0.03, "HSE06": 0.06}], "agreement": {"margin": 0.05, "all methods": {"on_each_member's_sign": {"agree": 13, "disagree": 0, "too_close_to_tell": 3}, "on_each_pair's_order": {"agree": 90, "disagree": 0, "too_close_to_tell": 30}}, "LAK against r²SCAN": {"on_each_member's_sign": {"agree": 13, "disagree": 0, "too_close_to_tell": 3}, "on_each_pair's_order": {"agree": 91, "disagree": 0, "too_close_to_tell": 29}, "mean_difference": 0.0, "mean_absolute_difference_as_percent_of_the_mean_size": 11.9, "mean_absolute_difference_in_changes_between_members_as_percent_of_their_mean_size": 12.4}, "HSE06 against r²SCAN": {"on_each_member's_sign": {"agree": 13, "disagree": 0, "too_close_to_tell": 3}, "on_each_pair's_order": {"agree": 95, "disagree": 0, "too_close_to_tell": 25}, "mean_difference": -0.000625, "mean_absolute_difference_as_percent_of_the_mean_size": 3.6, "mean_absolute_difference_in_changes_between_members_as_percent_of_their_mean_size": 4.4}}}, {"quantity": "the In 3d shift of an atom drawn at random, with the hole, in eV", "methods_and_checks": ["Plane-wave PAW DFT in VASP 6.6.1, with the potentials In_d, Ga_d_GW, Zn, O and H, at 450 eV, in a periodic amorphous cell of about 72 metal atoms, made self-consistent at the one k-point (¼, ¼, ¼). Each run begins with a rough one in PBEsol, which in a charged cell gives a BRMIX warning, as it starts from neutral atoms. Every run is a single point at a structure that r²SCAN relaxed in our DFT code, in a cell that a learned potential had quenched. r²SCAN and LAK are meta-GGAs, and HSE06 is a screened hybrid. A shift is a core electron's binding energy, as XPS sees it, less its element's mean in the perfect cell. An initial-state shift has no hole, and is that of the depth of r²SCAN's 1s level, for the metals too. A shift with the hole comes from the cost in total energy of taking an electron from one atom's O 1s, In 3d, Ga 2p or Zn 2p shell and out of the cell, while the valence electrons relax, without spin, and the atoms and the other core electrons are held. That cost less the 1s level's depth is set against its mean over eight O, or two atoms of that metal, drawn at random from the perfect cell, and the difference is added to the initial-state shift. So a cell's drawn atoms of one element have the same mean shift in every method, and the methods' agreement on the metals is partly by construction. The crystals were relaxed in r²SCAN in VASP, and then run likewise. In, Ga and Zn count as bonded to O within 2.65, 2.35 and 2.5 Å, and to H within 2.45, 2.2 and 2.25, and H to O within 1.3. An initial-state shift can have the wrong sign beside a defect: in our first 450 or so defects, r²SCAN's hole added 0.4 to 1.0 eV at a hydroxyl, and took 0.3 to 1.0 eV from a metal with trapped electrons, 0.2 ± 0.1 from a hydride's metal and 0.1 ± 0.2 from an O beside a vacancy. Beside a charged defect that was alone, with no free carriers, the shifts would be roughly 0.2 eV higher for each positive charge and lower for each negative one, which can be 100% of them, and that isn't added. The few drawn atoms leave the zero of the shifts with a hole unsure by about 0.04 eV, or 8% of a shift of 0.5 eV. In five defects' cells, a cutoff of 600 eV or four k-points moved r²SCAN's shifts by at most 0.01 eV, or 2% of their mean size. Between gases, such shifts were within about 5% of those of PySCF with all electrons, though each metal had only two or three gases. No larger cell was tried, and no second code has repeated a film. Against hydroxyls' measured O 1s shifts in eight crystalline hydroxides and oxyhydroxides, r²SCAN's were 14% (0.16 eV) off on average, mostly too small, which passes our bar of 25%. LAK's and HSE06's were 12% off. In amorphous InGaZnO₄, ZnGa₂O₄ and ZnAl₂O₄, seven separations of O 1s from a metal's line, less the same in that metal's own oxide, were 92% (0.23 eV) off in r²SCAN, which misses that bar, though the sources themselves scatter by 0.1 to 0.3 eV. The shifts of metal–metal bonds in GaSe and InSe had the right sign and were 33% too small, but are too few for a test. No shift at a vacancy or a hydride was checked."], "members": [{"member": "cell 1, In 20 (6 O)", "r²SCAN": 0.15, "LAK": 0.14, "HSE06": 0.15}, {"member": "cell 1, In 26 (6 O)", "r²SCAN": 0.22, "LAK": 0.23, "HSE06": 0.22}, {"member": "cell 2, In 22 (6 O)", "r²SCAN": -0.4, "LAK": -0.42, "HSE06": -0.42}, {"member": "cell 2, In 25 (5 O)", "r²SCAN": 0.36, "LAK": 0.38, "HSE06": 0.38}, {"member": "cell 3, In 5 (6 O)", "r²SCAN": 0.23, "LAK": 0.24, "HSE06": 0.25}, {"member": "cell 3, In 6 (6 O)", "r²SCAN": -0.26, "LAK": -0.27, "HSE06": -0.28}, {"member": "cell 4, In 14 (6 O)", "r²SCAN": 0.15, "LAK": 0.15, "HSE06": 0.15}, {"member": "cell 4, In 25 (6 O)", "r²SCAN": 0.0, "LAK": 0.0, "HSE06": 0.0}, {"member": "cell 5, In 25 (6 O)", "r²SCAN": -0.46, "LAK": -0.46, "HSE06": -0.46}, {"member": "cell 5, In 7 (6 O)", "r²SCAN": -0.24, "LAK": -0.23, "HSE06": -0.24}, {"member": "cell 6, In 16 (5 O)", "r²SCAN": -0.01, "LAK": -0.02, "HSE06": -0.01}, {"member": "cell 6, In 7 (6 O)", "r²SCAN": -0.08, "LAK": -0.07, "HSE06": -0.09}, {"member": "cell 7, In 17 (6 O)", "r²SCAN": -0.18, "LAK": -0.17, "HSE06": -0.2}, {"member": "cell 7, In 25 (5 O)", "r²SCAN": 0.19, "LAK": 0.18, "HSE06": 0.21}, {"member": "cell 8, In 17 (6 O)", "r²SCAN": -0.2, "LAK": -0.21, "HSE06": -0.23}, {"member": "cell 8, In 20 (5 O)", "r²SCAN": 0.5, "LAK": 0.51, "HSE06": 0.53}], "agreement": {"margin": 0.05, "all methods": {"on_each_member's_sign": {"agree": 14, "disagree": 0, "too_close_to_tell": 2}, "on_each_pair's_order": {"agree": 106, "disagree": 0, "too_close_to_tell": 14}}, "LAK against r²SCAN": {"on_each_member's_sign": {"agree": 14, "disagree": 0, "too_close_to_tell": 2}, "on_each_pair's_order": {"agree": 108, "disagree": 0, "too_close_to_tell": 12}, "mean_difference": 0.000625, "mean_absolute_difference_as_percent_of_the_mean_size": 4.1, "mean_absolute_difference_in_changes_between_members_as_percent_of_their_mean_size": 3.9}, "HSE06 against r²SCAN": {"on_each_member's_sign": {"agree": 14, "disagree": 0, "too_close_to_tell": 2}, "on_each_pair's_order": {"agree": 107, "disagree": 0, "too_close_to_tell": 13}, "mean_difference": -0.000625, "mean_absolute_difference_as_percent_of_the_mean_size": 5.2, "mean_absolute_difference_in_changes_between_members_as_percent_of_their_mean_size": 5.9}}}, {"quantity": "the O 1s shift of an atom drawn at random, with the hole, in eV", "methods_and_checks": ["Plane-wave PAW DFT in VASP 6.6.1, with the potentials In_d, Ga_d_GW, Zn, O and H, at 450 eV, in a periodic amorphous cell of about 72 metal atoms, made self-consistent at the one k-point (¼, ¼, ¼). Each run begins with a rough one in PBEsol, which in a charged cell gives a BRMIX warning, as it starts from neutral atoms. Every run is a single point at a structure that r²SCAN relaxed in our DFT code, in a cell that a learned potential had quenched. r²SCAN and LAK are meta-GGAs, and HSE06 is a screened hybrid. A shift is a core electron's binding energy, as XPS sees it, less its element's mean in the perfect cell. An initial-state shift has no hole, and is that of the depth of r²SCAN's 1s level, for the metals too. A shift with the hole comes from the cost in total energy of taking an electron from one atom's O 1s, In 3d, Ga 2p or Zn 2p shell and out of the cell, while the valence electrons relax, without spin, and the atoms and the other core electrons are held. That cost less the 1s level's depth is set against its mean over eight O, or two atoms of that metal, drawn at random from the perfect cell, and the difference is added to the initial-state shift. So a cell's drawn atoms of one element have the same mean shift in every method, and the methods' agreement on the metals is partly by construction. The crystals were relaxed in r²SCAN in VASP, and then run likewise. In, Ga and Zn count as bonded to O within 2.65, 2.35 and 2.5 Å, and to H within 2.45, 2.2 and 2.25, and H to O within 1.3. An initial-state shift can have the wrong sign beside a defect: in our first 450 or so defects, r²SCAN's hole added 0.4 to 1.0 eV at a hydroxyl, and took 0.3 to 1.0 eV from a metal with trapped electrons, 0.2 ± 0.1 from a hydride's metal and 0.1 ± 0.2 from an O beside a vacancy. Beside a charged defect that was alone, with no free carriers, the shifts would be roughly 0.2 eV higher for each positive charge and lower for each negative one, which can be 100% of them, and that isn't added. The few drawn atoms leave the zero of the shifts with a hole unsure by about 0.04 eV, or 8% of a shift of 0.5 eV. In five defects' cells, a cutoff of 600 eV or four k-points moved r²SCAN's shifts by at most 0.01 eV, or 2% of their mean size. Between gases, such shifts were within about 5% of those of PySCF with all electrons, though each metal had only two or three gases. No larger cell was tried, and no second code has repeated a film. Against hydroxyls' measured O 1s shifts in eight crystalline hydroxides and oxyhydroxides, r²SCAN's were 14% (0.16 eV) off on average, mostly too small, which passes our bar of 25%. LAK's and HSE06's were 12% off. In amorphous InGaZnO₄, ZnGa₂O₄ and ZnAl₂O₄, seven separations of O 1s from a metal's line, less the same in that metal's own oxide, were 92% (0.23 eV) off in r²SCAN, which misses that bar, though the sources themselves scatter by 0.1 to 0.3 eV. The shifts of metal–metal bonds in GaSe and InSe had the right sign and were 33% too small, but are too few for a test. No shift at a vacancy or a hydride was checked."], "members": [{"member": "cell 1, O 117 (In2Ga)", "r²SCAN": 0.2, "LAK": 0.22, "HSE06": 0.22}, {"member": "cell 1, O 122 (InGa2)", "r²SCAN": 0.23, "LAK": 0.23, "HSE06": 0.22}, {"member": "cell 1, O 134 (In3Zn)", "r²SCAN": -0.49, "LAK": -0.54, "HSE06": -0.51}, {"member": "cell 1, O 141 (InGa2)", "r²SCAN": 0.01, "LAK": 0.01, "HSE06": 0.01}, {"member": "cell 1, O 152 (In2Ga)", "r²SCAN": -0.43, "LAK": -0.44, "HSE06": -0.44}, {"member": "cell 1, O 166 (InGaZn)", "r²SCAN": 0.24, "LAK": 0.24, "HSE06": 0.23}, {"member": "cell 1, O 85 (In2Ga)", "r²SCAN": 0.32, "LAK": 0.35, "HSE06": 0.33}, {"member": "cell 1, O 99 (InGa2)", "r²SCAN": 0.44, "LAK": 0.45, "HSE06": 0.45}, {"member": "cell 2, O 112 (In2Ga)", "r²SCAN": 0.01, "LAK": 0.03, "HSE06": 0.02}, {"member": "cell 2, O 130 (Ga3)", "r²SCAN": 0.91, "LAK": 0.93, "HSE06": 0.93}, {"member": "cell 2, O 137 (In3)", "r²SCAN": -0.81, "LAK": -0.83, "HSE06": -0.81}, {"member": "cell 2, O 141 (Ga2Zn)", "r²SCAN": -0.16, "LAK": -0.15, "HSE06": -0.18}, {"member": "cell 2, O 146 (Ga2Zn)", "r²SCAN": -0.6, "LAK": -0.59, "HSE06": -0.62}, {"member": "cell 2, O 161 (In3Zn)", "r²SCAN": -0.04, "LAK": -0.05, "HSE06": -0.01}, {"member": "cell 2, O 75 (InGaZn)", "r²SCAN": -0.3, "LAK": -0.31, "HSE06": -0.3}, {"member": "cell 2, O 99 (In2Zn)", "r²SCAN": -0.75, "LAK": -0.76, "HSE06": -0.76}, {"member": "cell 3, O 102 (In2Ga)", "r²SCAN": -0.18, "LAK": -0.16, "HSE06": -0.19}, {"member": "cell 3, O 104 (InGa2Zn)", "r²SCAN": 0.58, "LAK": 0.58, "HSE06": 0.62}, {"member": "cell 3, O 112 (In3)", "r²SCAN": -0.15, "LAK": -0.14, "HSE06": -0.12}, {"member": "cell 3, O 139 (InGaZn)", "r²SCAN": -0.1, "LAK": -0.1, "HSE06": -0.12}, {"member": "cell 3, O 143 (In3Zn)", "r²SCAN": 0.18, "LAK": 0.16, "HSE06": 0.2}, {"member": "cell 3, O 164 (InZn2)", "r²SCAN": -0.69, "LAK": -0.7, "HSE06": -0.74}, {"member": "cell 3, O 87 (In3Ga)", "r²SCAN": 0.15, "LAK": 0.16, "HSE06": 0.18}, {"member": "cell 3, O 98 (In2Zn)", "r²SCAN": -0.83, "LAK": -0.85, "HSE06": -0.87}, {"member": "cell 4, O 118 (In2Zn2)", "r²SCAN": -0.74, "LAK": -0.76, "HSE06": -0.75}, {"member": "cell 4, O 121 (InGaZn)", "r²SCAN": -0.12, "LAK": -0.11, "HSE06": -0.1}, {"member": "cell 4, O 137 (In2Ga)", "r²SCAN": -0.56, "LAK": -0.56, "HSE06": -0.56}, {"member": "cell 4, O 146 (InGaZn)", "r²SCAN": -0.71, "LAK": -0.72, "HSE06": -0.74}, {"member": "cell 4, O 148 (InGa2Zn)", "r²SCAN": 0.33, "LAK": 0.34, "HSE06": 0.33}, {"member": "cell 4, O 162 (In2Ga)", "r²SCAN": -0.14, "LAK": -0.1, "HSE06": -0.12}, {"member": "cell 4, O 72 (InGa2)", "r²SCAN": 0.36, "LAK": 0.36, "HSE06": 0.39}, {"member": "cell 4, O 78 (InGaZn)", "r²SCAN": -0.77, "LAK": -0.77, "HSE06": -0.78}, {"member": "cell 5, O 104 (GaZn2)", "r²SCAN": -0.1, "LAK": -0.11, "HSE06": -0.16}, {"member": "cell 5, O 112 (In3Zn)", "r²SCAN": 0.3, "LAK": 0.3, "HSE06": 0.33}, {"member": "cell 5, O 120 (In3Zn)", "r²SCAN": 0.01, "LAK": 0.01, "HSE06": 0.0}, {"member": "cell 5, O 152 (In2GaZn)", "r²SCAN": 0.37, "LAK": 0.33, "HSE06": 0.39}, {"member": "cell 5, O 167 (InGaZn2)", "r²SCAN": 0.76, "LAK": 0.76, "HSE06": 0.78}, {"member": "cell 5, O 74 (In2Ga)", "r²SCAN": -0.12, "LAK": -0.11, "HSE06": -0.12}, {"member": "cell 5, O 83 (In2Ga)", "r²SCAN": 0.01, "LAK": 0.02, "HSE06": 0.02}, {"member": "cell 5, O 85 (InGa2)", "r²SCAN": 0.4, "LAK": 0.43, "HSE06": 0.4}, {"member": "cell 6, O 121 (In2Ga)", "r²SCAN": -0.07, "LAK": -0.05, "HSE06": -0.06}, {"member": "cell 6, O 122 (In3Ga)", "r²SCAN": -0.03, "LAK": -0.03, "HSE06": -0.02}, {"member": "cell 6, O 124 (InGa2)", "r²SCAN": -0.05, "LAK": -0.06, "HSE06": -0.05}, {"member": "cell 6, O 132 (In2GaZn)", "r²SCAN": -0.11, "LAK": -0.13, "HSE06": -0.12}, {"member": "cell 6, O 152 (InGa2)", "r²SCAN": 0.16, "LAK": 0.16, "HSE06": 0.17}, {"member": "cell 6, O 81 (InGa2)", "r²SCAN": 0.22, "LAK": 0.21, "HSE06": 0.22}, {"member": "cell 6, O 91 (InGa2)", "r²SCAN": 0.22, "LAK": 0.24, "HSE06": 0.22}, {"member": "cell 6, O 93 (In2Ga)", "r²SCAN": -0.24, "LAK": -0.24, "HSE06": -0.24}, {"member": "cell 7, O 102 (InGaZn)", "r²SCAN": -0.29, "LAK": -0.28, "HSE06": -0.32}, {"member": "cell 7, O 139 (In2Ga2)", "r²SCAN": -0.14, "LAK": -0.14, "HSE06": -0.15}, {"member": "cell 7, O 140 (In2GaZn)", "r²SCAN": -0.06, "LAK": -0.09, "HSE06": -0.09}, {"member": "cell 7, O 153 (In3Ga)", "r²SCAN": 0.34, "LAK": 0.34, "HSE06": 0.38}, {"member": "cell 7, O 157 (In3Ga)", "r²SCAN": 0.46, "LAK": 0.46, "HSE06": 0.49}, {"member": "cell 7, O 74 (InGaZn2)", "r²SCAN": 0.26, "LAK": 0.26, "HSE06": 0.24}, {"member": "cell 7, O 77 (InGa2)", "r²SCAN": 0.59, "LAK": 0.62, "HSE06": 0.61}, {"member": "cell 7, O 92 (InGa2Zn)", "r²SCAN": 0.34, "LAK": 0.34, "HSE06": 0.34}, {"member": "cell 8, O 102 (InGa2)", "r²SCAN": 0.86, "LAK": 0.88, "HSE06": 0.9}, {"member": "cell 8, O 130 (InGa2)", "r²SCAN": 0.69, "LAK": 0.72, "HSE06": 0.71}, {"member": "cell 8, O 140 (In2GaZn)", "r²SCAN": -0.12, "LAK": -0.14, "HSE06": -0.14}, {"member": "cell 8, O 141 (In3Zn)", "r²SCAN": -0.15, "LAK": -0.16, "HSE06": -0.14}, {"member": "cell 8, O 164 (InGaZn)", "r²SCAN": -0.67, "LAK": -0.67, "HSE06": -0.72}, {"member": "cell 8, O 167 (InGa2)", "r²SCAN": 0.51, "LAK": 0.51, "HSE06": 0.52}, {"member": "cell 8, O 88 (In2GaZn)", "r²SCAN": -0.38, "LAK": -0.37, "HSE06": -0.42}, {"member": "cell 8, O 98 (InGaZn2)", "r²SCAN": 0.8, "LAK": 0.79, "HSE06": 0.83}], "agreement": {"margin": 0.05, "all methods": {"on_each_member's_sign": {"agree": 56, "disagree": 0, "too_close_to_tell": 8}, "on_each_pair's_order": {"agree": 1813, "disagree": 0, "too_close_to_tell": 203}}, "LAK against r²SCAN": {"on_each_member's_sign": {"agree": 56, "disagree": 0, "too_close_to_tell": 8}, "on_each_pair's_order": {"agree": 1829, "disagree": 0, "too_close_to_tell": 187}, "mean_difference": 0.000937, "mean_absolute_difference_as_percent_of_the_mean_size": 3.4, "mean_absolute_difference_in_changes_between_members_as_percent_of_their_mean_size": 3.6}, "HSE06 against r²SCAN": {"on_each_member's_sign": {"agree": 57, "disagree": 0, "too_close_to_tell": 7}, "on_each_pair's_order": {"agree": 1827, "disagree": 0, "too_close_to_tell": 189}, "mean_difference": 0.000781, "mean_absolute_difference_as_percent_of_the_mean_size": 5.1, "mean_absolute_difference_in_changes_between_members_as_percent_of_their_mean_size": 5.2}}}, {"quantity": "the Zn 2p shift of an atom drawn at random, with the hole, in eV", "methods_and_checks": ["Plane-wave PAW DFT in VASP 6.6.1, with the potentials In_d, Ga_d_GW, Zn, O and H, at 450 eV, in a periodic amorphous cell of about 72 metal atoms, made self-consistent at the one k-point (¼, ¼, ¼). Each run begins with a rough one in PBEsol, which in a charged cell gives a BRMIX warning, as it starts from neutral atoms. Every run is a single point at a structure that r²SCAN relaxed in our DFT code, in a cell that a learned potential had quenched. r²SCAN and LAK are meta-GGAs, and HSE06 is a screened hybrid. A shift is a core electron's binding energy, as XPS sees it, less its element's mean in the perfect cell. An initial-state shift has no hole, and is that of the depth of r²SCAN's 1s level, for the metals too. A shift with the hole comes from the cost in total energy of taking an electron from one atom's O 1s, In 3d, Ga 2p or Zn 2p shell and out of the cell, while the valence electrons relax, without spin, and the atoms and the other core electrons are held. That cost less the 1s level's depth is set against its mean over eight O, or two atoms of that metal, drawn at random from the perfect cell, and the difference is added to the initial-state shift. So a cell's drawn atoms of one element have the same mean shift in every method, and the methods' agreement on the metals is partly by construction. The crystals were relaxed in r²SCAN in VASP, and then run likewise. In, Ga and Zn count as bonded to O within 2.65, 2.35 and 2.5 Å, and to H within 2.45, 2.2 and 2.25, and H to O within 1.3. An initial-state shift can have the wrong sign beside a defect: in our first 450 or so defects, r²SCAN's hole added 0.4 to 1.0 eV at a hydroxyl, and took 0.3 to 1.0 eV from a metal with trapped electrons, 0.2 ± 0.1 from a hydride's metal and 0.1 ± 0.2 from an O beside a vacancy. Beside a charged defect that was alone, with no free carriers, the shifts would be roughly 0.2 eV higher for each positive charge and lower for each negative one, which can be 100% of them, and that isn't added. The few drawn atoms leave the zero of the shifts with a hole unsure by about 0.04 eV, or 8% of a shift of 0.5 eV. In five defects' cells, a cutoff of 600 eV or four k-points moved r²SCAN's shifts by at most 0.01 eV, or 2% of their mean size. Between gases, such shifts were within about 5% of those of PySCF with all electrons, though each metal had only two or three gases. No larger cell was tried, and no second code has repeated a film. Against hydroxyls' measured O 1s shifts in eight crystalline hydroxides and oxyhydroxides, r²SCAN's were 14% (0.16 eV) off on average, mostly too small, which passes our bar of 25%. LAK's and HSE06's were 12% off. In amorphous InGaZnO₄, ZnGa₂O₄ and ZnAl₂O₄, seven separations of O 1s from a metal's line, less the same in that metal's own oxide, were 92% (0.23 eV) off in r²SCAN, which misses that bar, though the sources themselves scatter by 0.1 to 0.3 eV. The shifts of metal–metal bonds in GaSe and InSe had the right sign and were 33% too small, but are too few for a test. No shift at a vacancy or a hydride was checked."], "members": [{"member": "cell 1, Zn 58 (4 O)", "r²SCAN": 0.2, "LAK": 0.18, "HSE06": 0.22}, {"member": "cell 1, Zn 66 (4 O)", "r²SCAN": -0.02, "LAK": 0.0, "HSE06": -0.03}, {"member": "cell 2, Zn 60 (4 O)", "r²SCAN": -0.27, "LAK": -0.28, "HSE06": -0.28}, {"member": "cell 2, Zn 64 (4 O)", "r²SCAN": -0.18, "LAK": -0.17, "HSE06": -0.18}, {"member": "cell 3, Zn 62 (4 O)", "r²SCAN": 0.21, "LAK": 0.18, "HSE06": 0.22}, {"member": "cell 3, Zn 67 (5 O)", "r²SCAN": 0.0, "LAK": 0.03, "HSE06": -0.02}, {"member": "cell 4, Zn 61 (5 O)", "r²SCAN": -0.08, "LAK": -0.06, "HSE06": -0.08}, {"member": "cell 4, Zn 67 (5 O)", "r²SCAN": -0.3, "LAK": -0.31, "HSE06": -0.3}, {"member": "cell 5, Zn 58 (4 O)", "r²SCAN": 0.13, "LAK": 0.12, "HSE06": 0.13}, {"member": "cell 5, Zn 65 (5 O)", "r²SCAN": 0.27, "LAK": 0.27, "HSE06": 0.26}, {"member": "cell 6, Zn 58 (5 O)", "r²SCAN": 0.11, "LAK": 0.11, "HSE06": 0.11}, {"member": "cell 6, Zn 67 (5 O)", "r²SCAN": 0.16, "LAK": 0.16, "HSE06": 0.16}, {"member": "cell 7, Zn 61 (4 O)", "r²SCAN": -0.06, "LAK": -0.05, "HSE06": -0.06}, {"member": "cell 7, Zn 64 (4 O)", "r²SCAN": -0.43, "LAK": -0.44, "HSE06": -0.43}, {"member": "cell 8, Zn 66 (4 O)", "r²SCAN": 0.09, "LAK": 0.09, "HSE06": 0.08}, {"member": "cell 8, Zn 69 (4 O)", "r²SCAN": 0.42, "LAK": 0.43, "HSE06": 0.44}], "agreement": {"margin": 0.05, "all methods": {"on_each_member's_sign": {"agree": 13, "disagree": 0, "too_close_to_tell": 3}, "on_each_pair's_order": {"agree": 104, "disagree": 0, "too_close_to_tell": 16}}, "LAK against r²SCAN": {"on_each_member's_sign": {"agree": 13, "disagree": 0, "too_close_to_tell": 3}, "on_each_pair's_order": {"agree": 108, "disagree": 0, "too_close_to_tell": 12}, "mean_difference": 0.000625, "mean_absolute_difference_as_percent_of_the_mean_size": 6.5, "mean_absolute_difference_in_changes_between_members_as_percent_of_their_mean_size": 6.8}, "HSE06 against r²SCAN": {"on_each_member's_sign": {"agree": 14, "disagree": 0, "too_close_to_tell": 2}, "on_each_pair's_order": {"agree": 104, "disagree": 0, "too_close_to_tell": 16}, "mean_difference": -0.000625, "mean_absolute_difference_as_percent_of_the_mean_size": 3.8, "mean_absolute_difference_in_changes_between_members_as_percent_of_their_mean_size": 4.3}}}]}